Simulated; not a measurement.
{"material": "amorphous Si₇₅Ta₁₆Ti₉ oxynitride with 39% N", "family": "silicate, aluminate and oxynitride glasses", "design": {"Al": 0, "Mg": 0, "Sr": 0, "La": 0, "Y": 0, "Sc": 0, "Ta": 16, "Ti": 9, "nitrogen": 39}, "nominal_atomic_percent": {"Si": 27.37, "Ta": 5.84, "Ti": 3.28, "O": 38.74, "N": 24.77}, "method": "A learned potential (a NEP fitted to r²SCAN) cooled 16 melts of about 401 atoms from 4015 K at 7 K/ps in LAMMPS. Anions were kept from pairing in the melts, and any percentage of N in the name is of the anions. The densities and neighbours are the potential's, at 300 K, over the 16 that stayed amorphous. The mean coordination counts the anions around a cation, which lie within 2.1 Å of Si, 2.6 Å of Ta and 2.55 Å of Ti, or 0.1 Å more for nitrogen. The neighbours are counted in the same way. The rest are means over small cells, which the potential quenched faster. r²SCAN in the DFT code relaxed the atoms without spin, in a cell whose volume the potential had set, and HSE06 was run on the result. A gap lies between a cell's highest filled and lowest empty levels at Γ, so tail and defect states count. The formation energy is from the elements' crystals and O₂ and N₂ molecules, with no correction. The quench is many orders of magnitude faster than any real melt's, and the glass has no hydrogen or pores, so a deposited film may be denser or lighter. This composition may crystallise, unmix or lose nitrogen when it is really melted.", "check_against_measurements": {"summary": "This method's density was compared with 56 measurements on bulk silicate, aluminate and oxynitride glasses, of which 23 were new after the potential's last refit. It was 4% low on average and 11% low at worst, in the only glass with Ta, and a change between two glasses was off by 3.7% (root mean square). Only one glass had Ti, and every one with nitrogen also had Mg, Sr, Sc, Y or La. The number density is the same quantity over the known mean mass, so it has the same errors. No deposited film was compared, and nor was any gap, formation energy or coordination number.", "properties": {"density": {"bar": "met", "least_change_taken_as_resolved": "8%"}, "number density": {"bar": "met", "least_change_taken_as_resolved": "8%"}}}, "density_g_per_cm3": {"mean": 3.653, "standard_error": 0.022}, "atoms_per_nm3": {"mean": 74.644, "standard_error": 0.413}, "mean_coordination": {"mean": 4.233, "standard_error": 0.008}, "formation_energy_ev_per_atom": {"mean": -2.098, "standard_error": 0.012}, "r2scan_gap_ev": {"mean": 2.297, "standard_error": 0.09}, "hse06_gap_ev": {"mean": 3.313, "standard_error": 0.091}, "each_glass_density_g_per_cm3": [3.717, 3.784, 3.609, 3.636, 3.629, 3.691, 3.722, 3.687, 3.605, 3.709, 3.525, 3.706, 3.556, 3.444, 3.742, 3.692], "neighbours": {"Si": {"O": {"number": 2.204, "distance_angstrom": 1.637}, "N": {"number": 1.799, "distance_angstrom": 1.733}}, "Ta": {"O": {"number": 2.316, "distance_angstrom": 1.991}, "N": {"number": 2.746, "distance_angstrom": 2.038}}, "Ti": {"O": {"number": 2.19, "distance_angstrom": 1.936}, "N": {"number": 2.493, "distance_angstrom": 2.017}}}, "small_cells": {"asked": 6, "relaxed": 6, "with_hse06": 6, "whose_relaxation_ended_early": 0, "with_crystalline_order": 0}, "run_times": ["a learned potential's quench at 7 K/ps in LAMMPS, 4 melts to a run, 4 runs (400 to 403 atoms): 3,741 to 3,841 s each on 4 vCPUs (AMD EPYC).", "a learned potential's quench of 6 small cells in LAMMPS (77 atoms): 201 s on 4 vCPUs (AMD EPYC).", "r²SCAN relaxation, 6 runs (77 to 82 atoms): 40 to 64 s each on 16 vCPUs (Intel Xeon).", "r²SCAN single point, 6 runs (77 to 82 atoms): 7 to 13 s each on 16 vCPUs (AMD EPYC, Intel Xeon).", "HSE06 single point, 6 runs (77 to 82 atoms): 18 to 29 s each on 16 vCPUs (Intel Xeon)."]}